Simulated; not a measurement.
{"material": "amorphous SiO₂ on InAs", "family": "amorphous insulators on silicon, germanium and other cubic channels", "design": {"channel": "InAs", "host": "Si", "guest": "Si", "share": 0.4, "nitrogen": 0}, "what": "band alignment of amorphous SiO₂ and InAs(001), as the mean of 10 stacks", "method": "A stack is periodic, with two abrupt interfaces on InAs(001), and has no native oxide, interlayer, hydrogen or fixed charge. Both of the channel's faces end in In. The insulator has just enough extra anions to take the electrons of the faces' cut bonds. The insulator was melted and quenched between the faces by the learned potential PET-MAD, with every mass set to 25 u, under restraints that keep the channel whole, its back bonds free of anions, the anions apart and the film unpolarised. Then r²SCAN relaxed it for up to about eight steps at one k-point, with the channel's inner planes held, and lined up the two sides by the potentials at their atoms. The insulator's edges are medians over 6 cells of the glass alone, which PET-MAD quenched and r²SCAN relaxed. They are from PBE0 with 1/ε∞ of exact exchange, in one snapshot of PET-MAD's zero-point and 300 K vibrations. The channel's edges are HSE06's at r²SCAN's lattice, with the valence edge raised as spin–orbit coupling raises r²SCAN's. The code is our DFT code, but for the channel's lattice and spin–orbit shift and the glass's ε∞, which are VASP's. The optical permittivity is from r²SCAN in VASP.", "check_against_measurements": {"summary": "This method failed its check, against internal photoemission from one group on 12 channels and photoemission from seven groups on silicon. Between channels, a change in the insulator's conduction edge over the channel's valence edge was 0.68 eV off (root mean square), where 0.5 was allowed and predicting no change gives 0.70. A change of insulator was 0.69 eV off for electrons, against 0.64, and 0.87 for holes, against 0.92. Without silica, both were about twice as far off as predicting no change. Against internal photoemission, the conduction edges of insulators other than silica lay 0.5 eV too low on silicon, on average, and 0.5 eV too high on germanium. Barriers for holes were 0.7 eV too high on average, and Al₂O₃'s and HfO₂'s on silicon 0.9 to 2.3 eV too high. Nine of the alloy channels weren't compared, SiGe among them. The channel's gap, which the barrier for electrons subtracts, is unchecked, as are the density, the permittivity and the bonds.", "properties": {}}, "caveats": ["The potential feels no long-range field, and it sets where the ions near the interface end up, and so the interface's dipole. Melting eight pairs again in r²SCAN moved their mean barriers by up to 0.7 eV, and the standard errors leave that out.", "A stack has a gap if r²SCAN gives it over 0.3 eV at its one k-point. The others are averaged in, and the mean is unsound if they are the majority.", "By our own rule, a cell is partly crystallised if its cations' strongest Bragg peak is over half a perfect crystal's. Glassy ones have 0.15 to 0.4 of it, and some lie between.", "The hybrid's gaps of these glasses can miss those of real films by about 2 eV either way. Silica's is 9.9 eV against a measured 8.9 (Afanas'ev and Stesmans, 2000)."], "percent_of_stacks_with_a_gap": 100.0, "channel_gap_ev": 0.236, "values": {"electron_barrier_ev": 5.046, "hole_barrier_ev": 4.548, "insulator_gap_ev": 9.83, "density_g_cm3": 2.308, "optical_permittivity": 2.179}, "standard_errors_of_sampling": {"electron_barrier_ev": 0.167, "hole_barrier_ev": 0.149, "insulator_gap_ev": 0.192, "density_g_cm3": 0.033, "optical_permittivity": 0.02}, "standard_deviation_between_stacks_ev": 0.311, "with_the_glass_edges_from": {"r2scan": {"electron_barrier_ev": 3.843, "hole_barrier_ev": 2.06}, "hse06": {"electron_barrier_ev": 4.073, "hole_barrier_ev": 2.95}, "dielectric_dependent_pbe0_at_rest": {"electron_barrier_ev": 5.165, "hole_barrier_ev": 4.805}}, "partly_crystallised_but_counted_with_the_rest": {"stacks": "0 of 10", "cells_of_the_glass": "0 of 6"}, "definitions": "The barrier for holes is the channel's valence edge less the insulator's, and that for electrons is the insulator's conduction edge less the channel's. By our own rule, the glass's valence edge passes over one filled level for every 20 anions, which in oxides usually puts it 0.2 to 0.7 eV under the highest, and with nitrogen can put it further. Its conduction edge passes over up to as many empty levels that are spread over fewer than ten atoms.", "run_times": ["r²SCAN and HSE06 on the channel's crystal in our DFT code (8 atoms): 52 s on 16 vCPUs (AMD EPYC).", "melt, quench and vibrations of the glass with PET-MAD, 6 runs (117 atoms): 2,438 to 2,602 s each on 4 vCPUs (AMD EPYC).", "r²SCAN relaxation of the glass in our DFT code, 6 runs (117 atoms): 114 to 294 s each on 16 vCPUs (AMD EPYC, Intel Xeon).", "levels of the glass in our DFT code, once with HSE06 and twice with dielectric-dependent PBE0, 6 runs (117 atoms): 205 to 374 s each on 16 vCPUs (AMD EPYC, Intel Xeon).", "melt and quench of the insulator on the channel with PET-MAD, 10 runs (271 atoms): 592 to 1,949 s each on 16 vCPUs (AMD EPYC, Intel Xeon).", "r²SCAN relaxation of the stack in our DFT code, 10 runs (271 atoms): 234 to 738 s each on 16 vCPUs (AMD EPYC, Intel Xeon)."]}